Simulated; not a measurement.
{"formula": "MgTiRh", "space_group": "P4/nmm", "property": "electron–phonon coupling and superconductivity", "method": {"name": "Harmonic phonons and their coupling to the electrons by linear response in r²SCAN, without spin–orbit coupling, and then the isotropic Eliashberg equations, with an assumed μ* of 0.13, the conventional value (arXiv:cond-mat/9604124), which we take at the phonons' root mean square energy", "program": "dft", "known_error": "In our tests on 39 superconductors it gave 0.3 to 5.5 times the measured transition temperature, and typically 1.3 times, on 20 its λ was typically 1.5 times the value inferred from experiment, and a few metals that hardly superconduct, or don't, got transitions of up to 12 K."}, "notes": ["The mesh of phonons stands for a supercell 12 Å wide. The electrons' smearing of 0.4 eV, with which the phonons were calculated, can hide a weak charge-density wave. For the sums over the Fermi surface, the phonons and their coupling were interpolated onto a much denser mesh.", "With an eighth of the points on the mesh for the Fermi surface, λ comes out within 1%. The full mesh's density of states is within 3% of the converged one. The phonons' own mesh wasn't refined. At q = (0, 0, 0.5), q = (0.5, 0, 0.5) and q = (0.5, 0.5, 0.5) in the reciprocal axes of the cell that is given, where a distortion would double the primitive cell, the phonons are merely interpolated, so an instability there could be missed.", "A transition temperature of zero means that none was found down to 0.1 K."], "values": {"electron_phonon_coupling_lambda": 0.29, "lambda_by_the_element_that_moves": {"Mg": 0.07, "Ti": 0.12, "Rh": 0.1}, "three_lowest_branches_share_of_lambda_percent": 22, "most_strongly_coupled_share_of_the_zone_that_gives_half_of_lambda_percent": 38, "superconducting_temperature_K": 0.0, "superconducting_temperature_at_other_mu_star_K": {"0.10": 0, "0.16": 0}, "superconducting_temperature_anisotropic_K": 0.0, "sommerfeld_coefficient_with_phonon_enhancement_mJ_per_K2_per_mol_of_formula_units": 4.7, "states_of_both_spins_at_fermi_level_per_eV_per_atom": 0.51, "plasma_energy_eV": 3.3, "root_mean_square_fermi_speed_1e6_m_per_s": 0.36, "coupling_weighted_logarithmic_mean_phonon_energy_meV": 23, "coupling_weighted_root_mean_square_phonon_energy_meV": 26, "lambda_times_mean_square_phonon_energy_meV2": 190, "phonon_energy_below_which_half_of_lambda_lies_meV": 27, "highest_phonon_energy_meV": 40}, "structure": {"origin_choice": 2, "cell": {"a": 3.098, "c": 10.151}, "sites": [["Mg", "2c", 0.25, 0.25, 0.1096], ["Ti", "2c", 0.25, 0.25, 0.4112], ["Rh", "2c", 0.25, 0.25, 0.7247]], "relaxed_in": "r²SCAN", "starting_structure": "a calculated one from the Open Quantum Materials Database"}, "ground_state": {"method": "r²SCAN", "program": "dft", "energy_above_hull_meV_per_atom": 0, "magnetic_order": "none"}, "run_times": {"this_property": ["r²SCAN single point, 2 runs (6 atoms): 6 s (128 k-points) and 14 s (864 k-points) on 4 vCPUs (Intel Xeon).", "r²SCAN relaxation (6 atoms, 392 k-points, 3 steps): 12 s on 4 vCPUs (Intel Xeon).", "r²SCAN DFPT electron–phonon coupling with its ground state, Boltzmann resistivity and Eliashberg equations (6 atoms, 432 k-points, 16-point q-mesh, 8,192-point fine k- and q-mesh): 25 min on 60 vCPUs (Intel Xeon).", "Together these used 25 vCPU-hours."]}}